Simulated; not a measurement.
{"formula": "URu2Si2", "space_group": "I4/mmm", "property": "the optical frequencies, with the atoms that move in each", "method": {"name": "lattice dynamics at Γ, starting from the crystal as relaxed in PBE+D3", "program": "our DFT code", "run_in": "PBE+D3", "as_run": ["Our DFT code calculated the vibrations at Γ by perturbation theory in PBE+D3, for the relaxed crystal, in its magnetic order and averaged over that order's domains."], "in_general": "The harmonic frequencies at the zone centre of the primitive cell are calculated in the ground state's own method and magnetic order, for a metal or an insulator. They leave out the longitudinal shift, anharmonicity and the rest of the zone, so they can't show that a crystal is stable. Against 15 or more crystals' measurements, r²SCAN's and HSE06's highest frequency was typically 2 or 3% off, more if soft. Our DFT code gives the force constants, or VASP the forces on displaced atoms, from which our own scripts take them. The scripts impose the crystal's symmetry and the acoustic sum rule, and find the modes."}, "notes": ["Our DFT code calculated the vibrations at Γ by perturbation theory in PBE+D3, for the relaxed crystal, in its magnetic order and averaged over that order's domains."], "structure": {"cell": {"a": 4.109, "c": 9.469}, "sites": [["U", "2a", 0, 0, 0], ["Ru", "4d", 0, 0.5, 0.25], ["Si", "4e", 0, 0, 0.3746]], "relaxed_in": "PBE+D3", "starting_structure": "a measured one from the Crystallography Open Database"}, "values": {"lowest_optical_vibration_at_Γ_in_cm⁻¹": 108, "highest_vibration_at_Γ_without_the_longitudinal_shift_in_cm⁻¹": 470}, "notes_on_the_results": {"notes": ["Optical vibrations at Γ in cm⁻¹, each with the element that has the largest share of its kinetic energy: 108 (52% U), 115 (×2, 52% U), 158 (100% Ru), 208 (×2, 73% Ru), 340 (82% Si), 379 (×2, 83% Si), 394 (×2, 73% Si), 470 (100% Si).", "Each element's frequency in cm⁻¹, if one of its atoms moved in every primitive cell, all in step, with the other atoms held, as a root mean square over sites and directions: U 84, Ru 206 and Si 367. The root mean square of all the frequencies at Γ, with the three acoustic ones as zero, is 269 cm⁻¹."]}, "run_times": {"this_calculation": ["Our DFT code, PBE+D3 DFPT Γ-point phonons with their ground state (10 atoms, 576 k-points, spin-polarised): 23 min on 16 vCPUs (Intel Xeon)."]}}